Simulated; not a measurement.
{"material": "Pd₃P on InGaP₂(001)", "family": "metallic compounds on III–V and II–VI semiconductors", "design": {"semiconductor": "InGaP2", "face": "(001)", "contact": "Pd3P"}, "name": "Pd₃P on InGaP₂(001)", "semiconductor": "InGaP2", "semiconductor_face": "(001)", "contact": "Pd3P", "contact_structure": "relaxed from COD 1539070", "contact_space_group": "Pnma", "spin": "none, so any magnetic order is left out", "terminating_element": null, "segregated_element": null, "method": "Periodic cells of alternating semiconductor and contact, each with two interfaces and its own orientation of the contact, which takes the strain. The learned potential PET-MAD chose each cell's endings and arrangement. Our DFT code then relaxed all but the semiconductor's middle in r²SCAN (with that build's own PAW datasets, at 480 eV). That build's own runs of the bulk crystals set its energies and levels against tables of the crystals' lattices, energies of formation and HSE06 band edges. Those tables and the comparison with measurements were made beforehand, with older builds of our DFT code. A barrier joins r²SCAN's Fermi level to the bulk's HSE06 band edges through the electrostatic potential in that middle, with spin–orbit coupling in the valence edge. It and the interface energy are means of the cell's two interfaces. The interface energy is against the bulk semiconductor and the strained contact, whose strain energy is the learned potential's, at the chemical potentials given, which are in the middle of any range that is left free, and against the pure element for any added atoms. That with no reservoir has each cell at the potentials that favour it least, of those that the two crystals allow with the difference between the two mixed elements held as given. A relaxation has settled once its forces are under 0.12 eV/Å and the next step promises under 0.03 eV, or once they are under 0.35 eV/Å and two steps have gained under 0.03 eV.", "check_against_measurements": {"summary": "This method failed its comparison with measurements on such contacts. Against 47 published barriers of cleanly laid contacts on III–V crystals, nearly all pure metals and two on an antimony-covered face, it was 0.30 eV off (root mean square), and 0.19 eV too low on average. The difference between two contacts on one crystal was 0.22 eV off, which is worse than the 0.17 eV of predicting none, though the difference between two semiconductors under one metal did beat that. These compounds, the ordered alloys and interface energies are unchecked. So these values are this method's, and aren't known to be a real contact's.", "properties": {}}, "notes": ["every interface is clean and at 0 K; the search lets the outer 3 to 4 Å of each crystal mix, which for a reactive metal can take up most or all of the contact, as that may be only 11 Å thick", "the search is short and can miss the lowest arrangement, and the barriers have no image lowering or band bending", "the k-mesh is shifted to leave out the zone's centre, so states at a band's very edge aren't sampled; a negative barrier means that the Fermi level lies in the band, and its size is rough", "VASP supplied the band edges' small steps from the k-mesh to the true extrema, and the spin–orbit shift", "the two mixed elements' chemical potentials differ as the energies of formation of InP and GaP do, or as nearly as the contact allows", "InGaP₂ is an ordered crystal, which stands for the alloy with equal parts"], "caution": "Some of these results are doubtful; see the notes after them.", "electron_barrier_eV": 0.97, "hole_barrier_eV": 0.76, "hse06_band_gap_eV": 1.73, "interface_energy_J_per_m2": 0.57, "interface_energy_with_no_reservoir_J_per_m2": 0.69, "values_are": "means over the cells", "cells_without_a_result": 0, "barrier_standard_error_eV": 0.1, "barrier_standard_error_is": "from the 0.14 eV by which such a contact's cells usually scatter", "chemical_potentials_against_the_elements_eV": {"In": -0.35, "Ga": -0.64, "P": -0.35, "Pd": -0.58}, "cells": [{"contact_face": "(111)", "contact_strains_percent": [2.1, -6.7], "area_angstrom2": 64.1, "formula": "Ga16In20P48Pd46", "electron_barrier_eV": 1.01, "hole_barrier_eV": 0.72, "interface_energy_J_per_m2": 0.59, "k_mesh": [4, 4, 1], "largest_force_eV_per_angstrom": 0.099, "relaxation_settled": true, "thickest_mixed_layer_angstrom": 0.1, "contact_atoms": 62, "contact_atoms_over_3.6_angstrom_from_the_semiconductors": 43, "structure_from_the_learned_potential": {"lattice_angstrom": [[-8.004, -0.0, 0.0], [-4.002, -8.004, 0.0], [2.172, 1.907, 38.969]], "species": ["Pd", "Pd", "Pd", "Pd", "P", "P", "Pd", "Pd", "Pd", "P", "Pd", "P", "Pd", "Pd", "In", "In", "In", "In", "P", "P", "P", "P", "Ga", "Ga", "Ga", "Ga", "P", "P", "P", "P", "In", "In", "In", "In", "P", "P", "P", "P", "Ga", "Ga", "Ga", "Ga", "P", "P", "P", "P", "In", "In", "In", "In", "P", "P", "P", "P", "Ga", "Ga", "Ga", "Ga", "P", "P", "P", "P", "In", "In", "In", "In", "P", "P", "P", "P", "Ga", "Ga", "Ga", "Ga", "P", "P", "P", "P", "In", "In", "In", "Pd", "In", "Pd", "Pd", "Pd", "Pd", "P", "Pd", "Pd", "P", "Pd", "Pd", "P", "P", "Pd", "Pd", "Pd", "Pd", "Pd", "Pd", "Pd", "P", "Pd", "P", "Pd", "Pd", "P", "Pd", "P", "Pd", "Pd", "Pd", "Pd", "Pd", "Pd", "Pd", "Pd", "P", "Pd", "P", "Pd", "Pd", "P", "Pd", "P", "Pd", "Pd", "Pd", "Pd"], "cartesian_positions_angstrom": [[-6.167, -0.171, -13.981], [-3.628, -3.019, -13.818], [-10.167, -5.389, -13.682], [-7.738, -6.658, -13.1], [-4.298, -1.028, -12.842], [-8.09, -1.057, -12.832], [-6.377, -2.539, -12.537], [-5.124, -5.092, -12.477], [-9.172, -3.198, -12.08], [-7.377, -4.639, -11.986], [-2.118, -0.455, -11.913], [-2.973, -4.703, -11.633], [-11.437, -7.206, -11.604], [-3.968, -2.634, -11.035], [-5.878, -6.388, -10.13], [-6.162, -1.221, -10.081], [-1.822, -1.78, -9.667], [-10.017, -6.178, -9.607], [-4.081, -2.03, -8.478], [-7.856, -6.005, -8.408], [-7.832, -1.975, -8.258], [-4.12, -5.994, -8.24], [-7.964, -4.024, -7.028], [-4.054, -3.965, -7.04], [-7.989, -8.015, -7.088], [-0.002, 0.022, -6.944], [-2.006, -3.998, -5.759], [-6.007, -3.996, -5.686], [-5.963, 0.006, -5.72], [-6.03, -8.021, -5.709], [-10.005, -6.003, -4.164], [-6.003, -6.003, -4.164], [-6.003, -2.001, -4.164], [-2.001, -2.001, -4.164], [-8.004, -6.003, -2.616], [-4.002, -6.003, -2.616], [-4.002, -2.001, -2.616], [-8.004, -2.001, -2.616], [-8.004, -4.002, -1.308], [-4.002, -4.002, -1.308], [-8.004, -8.004, -1.308], [0.0, 0.0, -1.308], [-2.001, -4.002, -0.0], [-6.003, -4.002, -0.0], [-6.003, -0.0, -0.0], [-6.003, -8.004, -0.0], [-10.005, -6.003, 1.549], [-6.003, -6.003, 1.549], [-6.003, -2.001, 1.549], [-2.001, -2.001, 1.549], [-8.004, -6.003, 3.098], [-4.002, -6.003, 3.098], [-4.002, -2.001, 3.098], [-8.004, -2.001, 3.098], [-8.004, -4.002, 4.406], [-4.002, -4.002, 4.406], [-8.004, -8.004, 4.406], [0.0, 0.0, 4.406], [-2.002, -4.013, 5.714], [-6.003, -4.008, 5.717], [-6.001, -0.025, 5.706], [-6.002, -7.986, 5.707], [-2.005, -1.989, 7.235], [-10.009, -6.031, 7.251], [-6.001, -2.013, 7.281], [-5.999, -5.996, 7.285], [-8.029, -1.973, 8.802], [-8.023, -6.032, 8.81], [-3.979, -2.023, 8.812], [-3.984, -6.032, 8.832], [-8.042, -3.993, 10.053], [-4.006, -0.035, 10.124], [-3.922, -4.027, 10.119], [-4.041, -8.007, 10.174], [-5.991, -4.02, 11.283], [-6.009, -0.044, 11.419], [-2.059, -0.04, 11.482], [-9.933, -3.973, 11.546], [-6.313, -5.936, 12.9], [-6.124, -2.112, 12.921], [-10.139, -6.236, 13.171], [-3.925, -4.057, 13.199], [-2.115, -1.848, 13.312], [-8.488, -4.163, 13.596], [-4.349, -6.465, 14.681], [-7.744, -1.695, 14.982], [-4.483, -1.926, 15.015], [-4.28, -4.296, 15.504], [-7.119, -5.881, 15.456], [-2.12, -0.454, 15.687], [-7.947, -3.812, 15.811], [-2.212, -3.305, 15.898], [-9.898, -6.197, 16.042], [-8.352, -7.893, 16.114], [-12.009, -7.904, 16.484], [-5.969, -3.463, 16.954], [-4.571, -5.822, 17.376], [-6.119, -0.714, 17.468], [-3.525, -1.646, 17.814], [-8.606, -4.374, 17.982], [-7.416, -6.878, 18.034], [-1.027, -0.242, 18.582], [-1.592, -2.529, 18.821], [-10.274, -6.425, 19.04], [-5.297, -2.502, 19.082], [-3.5, -3.938, 19.28], [-6.208, -4.725, 19.636], [-4.442, -6.218, 19.804], [-7.437, -2.182, 19.746], [-8.196, -6.119, 20.058], [-4.872, -0.481, 20.23], [-2.428, -1.775, 20.826], [-9.035, -4.174, 20.864], [-6.299, -7.047, 21.082], [-11.691, -7.934, 21.338], [-5.07, -2.858, 21.596], [-3.63, -5.228, 21.782], [-9.18, -6.538, 22.206], [-5.783, -0.883, 22.391], [-6.725, -4.807, 22.674], [-1.504, -0.716, 22.719], [-7.857, -2.279, 22.721], [-2.609, -3.035, 23.331], [-8.878, -4.51, 23.371], [-3.687, -0.491, 23.379], [-4.619, -4.392, 23.676], [-5.199, -6.706, 23.927], [-10.848, -8.104, 24.258], [-5.375, -2.426, 24.49], [-2.654, -5.365, 24.7]]}, "structure_relaxed_in_r2scan": {"lattice_angstrom": [[-8.004, 0.0, 0.0], [-4.002, -8.004, 0.0], [2.243, 1.904, 39.096]], "species": ["Pd", "Pd", "Pd", "Pd", "P", "P", "Pd", "Pd", "Pd", "P", "Pd", "P", "Pd", "Pd", "In", "In", "In", "In", "P", "P", "P", "P", "Ga", "Ga", "Ga", "Ga", "P", "P", "P", "P", "In", "In", "In", "In", "P", "P", "P", "P", "Ga", "Ga", "Ga", "Ga", "P", "P", "P", "P", "In", "In", "In", "In", "P", "P", "P", "P", "Ga", "Ga", "Ga", "Ga", "P", "P", "P", "P", "In", "In", "In", "In", "P", "P", "P", "P", "Ga", "Ga", "Ga", "Ga", "P", "P", "P", "P", "In", "In", "In", "Pd", "In", "Pd", "Pd", "Pd", "Pd", "P", "Pd", "Pd", "P", "Pd", "Pd", "P", "P", "Pd", "Pd", "Pd", "Pd", "Pd", "Pd", "Pd", "P", "Pd", "P", "Pd", "Pd", "P", "Pd", "P", "Pd", "Pd", "Pd", "Pd", "Pd", "Pd", "Pd", "Pd", "P", "Pd", "P", "Pd", "Pd", "P", "Pd", "P", "Pd", "Pd", "Pd", "Pd"], "cartesian_positions_angstrom": [[-6.181, -0.16, -14.065], [-3.726, -3.039, -13.934], [-10.251, -5.357, -13.714], [-7.726, -6.638, -13.181], [-4.292, -1.044, -12.901], [-8.106, -1.007, -12.889], [-6.397, -2.518, -12.582], [-5.138, -5.123, -12.399], [-9.211, -3.175, -12.134], [-7.418, -4.597, -12.147], [-2.14, -0.436, -11.951], [-2.965, -4.717, -11.604], [-11.392, -7.23, -11.632], [-3.954, -2.618, -11.088], [-5.825, -6.446, -10.087], [-6.125, -1.225, -10.057], [-1.835, -1.765, -9.682], [-10.026, -6.204, -9.592], [-4.08, -2.032, -8.448], [-7.839, -6.007, -8.432], [-7.833, -1.986, -8.268], [-4.097, -5.993, -8.198], [-7.954, -4.034, -7.041], [-4.037, -3.961, -7.012], [-7.984, -8.011, -7.094], [0.001, 0.008, -6.928], [-1.986, -3.999, -5.752], [-6.005, -3.995, -5.684], [-5.956, 0.004, -5.714], [-6.032, -8.021, -5.701], [-10.005, -6.003, -4.164], [-6.003, -6.003, -4.164], [-6.003, -2.001, -4.164], [-2.001, -2.001, -4.164], [-8.004, -6.003, -2.616], [-4.002, -6.003, -2.616], [-4.002, -2.001, -2.616], [-8.004, -2.001, -2.616], [-8.004, -4.002, -1.308], [-4.002, -4.002, -1.308], [-8.004, -8.004, -1.308], [0.0, 0.0, -1.308], [-2.001, -4.002, 0.0], [-6.003, -4.002, 0.0], [-6.003, 0.0, 0.0], [-6.003, -8.004, 0.0], [-10.005, -6.003, 1.549], [-6.003, -6.003, 1.549], [-6.003, -2.001, 1.549], [-2.001, -2.001, 1.549], [-8.004, -6.003, 3.098], [-4.002, -6.003, 3.098], [-4.002, -2.001, 3.098], [-8.004, -2.001, 3.098], [-8.004, -4.002, 4.406], [-4.002, -4.002, 4.406], [-8.004, -8.004, 4.406], [0.0, 0.0, 4.406], [-2.003, -4.019, 5.713], [-6.005, -4.009, 5.716], [-6.002, -0.024, 5.704], [-6.005, -7.989, 5.705], [-2.013, -1.994, 7.226], [-10.015, -6.037, 7.248], [-6.008, -2.016, 7.273], [-6.007, -6.001, 7.28], [-8.038, -1.976, 8.786], [-8.028, -6.038, 8.804], [-3.988, -2.034, 8.8], [-3.994, -6.042, 8.823], [-8.064, -3.992, 10.037], [-4.02, -0.046, 10.111], [-3.941, -4.038, 10.105], [-4.051, -8.022, 10.159], [-6.018, -4.042, 11.256], [-6.019, -0.054, 11.409], [-2.074, -0.051, 11.47], [-9.953, -3.984, 11.522], [-6.272, -5.953, 12.897], [-6.139, -2.129, 12.884], [-10.188, -6.217, 13.13], [-3.912, -4.025, 13.216], [-2.086, -1.857, 13.299], [-8.474, -4.174, 13.573], [-4.354, -6.417, 14.729], [-7.666, -1.7, 15.021], [-4.547, -1.9, 15.062], [-4.294, -4.266, 15.503], [-7.082, -5.868, 15.491], [-2.117, -0.475, 15.679], [-7.992, -3.835, 15.787], [-2.221, -3.268, 15.841], [-9.864, -6.194, 16.009], [-8.307, -7.877, 16.125], [-12.026, -7.884, 16.477], [-6.015, -3.49, 16.943], [-4.459, -5.752, 17.42], [-6.122, -0.696, 17.453], [-3.534, -1.653, 17.853], [-8.662, -4.365, 17.988], [-7.446, -6.887, 18.058], [-1.006, -0.185, 18.587], [-1.585, -2.486, 18.815], [-10.278, -6.433, 19.052], [-5.336, -2.529, 19.051], [-3.477, -3.908, 19.404], [-6.232, -4.732, 19.564], [-4.447, -6.196, 19.839], [-7.464, -2.168, 19.789], [-8.219, -6.115, 20.079], [-4.891, -0.486, 20.235], [-2.38, -1.742, 20.838], [-9.007, -4.172, 20.924], [-6.305, -7.034, 21.094], [-11.677, -7.944, 21.379], [-5.09, -2.851, 21.584], [-3.663, -5.258, 21.834], [-9.149, -6.528, 22.239], [-5.754, -0.869, 22.43], [-6.71, -4.804, 22.669], [-1.482, -0.719, 22.761], [-7.825, -2.272, 22.816], [-2.614, -3.068, 23.279], [-8.842, -4.513, 23.475], [-3.673, -0.494, 23.403], [-4.639, -4.4, 23.709], [-5.215, -6.712, 23.972], [-10.782, -8.056, 24.322], [-5.362, -2.419, 24.506], [-2.652, -5.334, 24.764]]}}, {"contact_face": "(011)", "contact_strains_percent": [-5.9, -6.8], "area_angstrom2": 96.1, "formula": "Ga24In30P72Pd65", "electron_barrier_eV": 0.93, "hole_barrier_eV": 0.8, "interface_energy_J_per_m2": 0.55, "rough_electron_barriers_at_the_semiconductors_upper_and_lower_faces_from_the_field_in_its_middle_eV": [1.12, 0.75], "k_mesh": [6, 2, 1], "largest_force_eV_per_angstrom": 0.066, "relaxation_settled": true, "thickest_mixed_layer_angstrom": 1.9, "contact_atoms": 89, "contact_atoms_over_3.6_angstrom_from_the_semiconductors": 58, "structure_from_the_learned_potential": {"lattice_angstrom": [[4.002, 4.002, 0.0], [-12.006, 12.006, 0.0], [-1.404, 3.148, 38.71]], "species": ["Pd", "Pd", "Pd", "Pd", "Pd", "Pd", "Pd", "Pd", "P", "P", "P", "P", "Pd", "Pd", "Pd", "Pd", "Pd", "Pd", "Pd", "P", "P", "Pd", "P", "Pd", "P", "Pd", "Pd", "Pd", "In", "In", "Pd", "In", "In", "In", "In", "P", "P", "P", "P", "P", "P", "Ga", "Ga", "Ga", "Ga", "Ga", "Ga", "P", "P", "P", "P", "P", "P", "In", "In", "In", "In", "In", "In", "P", "P", "P", "P", "P", "P", "Ga", "Ga", "Ga", "Ga", "Ga", "Ga", "P", "P", "P", "P", "P", "P", "In", "In", "In", "In", "In", "In", "P", "P", "P", "P", "P", "P", "Ga", "Ga", "Ga", "Ga", "Ga", "Ga", "P", "P", "P", "P", "P", "P", "In", "In", "In", "In", "In", "In", "P", "P", "P", "P", "P", "P", "Ga", "Ga", "Ga", "Ga", "Ga", "Ga", "P", "P", "P", "P", "P", "P", "In", "In", "Pd", "In", "In", "In", "Pd", "P", "P", "In", "Pd", "Pd", "Pd", "P", "Pd", "Pd", "Pd", "P", "Pd", "Pd", "Pd", "Pd", "Pd", "Pd", "P", "P", "P", "P", "Pd", "Pd", "Pd", "Pd", "Pd", "Pd", "Pd", "Pd", "Pd", "Pd", "Pd", "Pd", "Pd", "Pd", "P", "P", "P", "P", "Pd", "Pd", "Pd", "Pd", "Pd", "Pd", "Pd", "Pd", "P", "P", "P", "P", "Pd", "Pd", "Pd", "Pd", "Pd", "Pd", "Pd", "Pd"], "cartesian_positions_angstrom": [[-0.951, 2.251, -15.225], [-6.881, 8.315, -15.004], [-8.006, 13.376, -15.006], [-1.905, 7.326, -14.984], [-4.308, 8.34, -14.187], [1.594, 2.521, -14.273], [-1.923, 4.687, -14.226], [-7.94, 10.728, -14.169], [-4.012, 10.57, -14.135], [-4.183, 4.494, -14.174], [-10.212, 10.418, -14.053], [1.756, 4.826, -14.037], [3.878, 4.043, -13.419], [-5.836, 6.084, -13.387], [-5.331, 12.218, -13.231], [0.183, 6.391, -13.118], [-1.125, 2.481, -12.356], [-7.459, 13.565, -12.231], [-9.595, 11.786, -12.175], [1.065, 1.661, -12.215], [-4.539, 7.572, -11.997], [-6.647, 8.66, -12.098], [-7.099, 11.158, -12.034], [-2.198, 7.703, -11.99], [-1.18, 4.792, -11.983], [-3.574, 5.211, -12.01], [-4.169, 10.004, -11.819], [1.264, 4.027, -11.853], [-1.888, 9.69, -10.188], [-10.038, 10.22, -10.015], [-7.877, 12.08, -9.932], [2.042, 5.7, -9.929], [-1.954, 6.235, -9.793], [2.043, 2.379, -9.811], [-6.014, 9.827, -9.758], [-3.882, 9.971, -8.425], [-4.045, 5.996, -8.372], [-8.08, 9.968, -8.33], [-7.961, 14.067, -8.291], [0.073, 6.035, -8.324], [-0.0, 2.004, -8.329], [-7.997, 7.927, -7.037], [-7.996, 12.001, -7.022], [-3.988, 4.026, -7.017], [-4.003, 7.987, -7.054], [0.012, 0.072, -6.957], [-0.03, 4.018, -7.029], [-5.992, 11.994, -5.733], [-9.982, 12.007, -5.707], [-2.008, 8.0, -5.73], [-5.996, 8.008, -5.734], [1.983, 4.001, -5.714], [-2.002, 4.011, -5.709], [-6.003, 10.005, -4.164], [-10.005, 10.005, -4.164], [-2.001, 6.003, -4.164], [-6.003, 6.003, -4.164], [-10.005, 14.007, -4.164], [-2.001, 2.001, -4.164], [-4.002, 10.005, -2.616], [-8.004, 10.005, -2.616], [0.0, 6.003, -2.616], [-4.002, 6.003, -2.616], [-8.004, 14.007, -2.616], [0.0, 2.001, -2.616], [-8.004, 8.004, -1.308], [-8.004, 12.006, -1.308], [-4.002, 4.002, -1.308], [-4.002, 8.004, -1.308], [0.0, 0.0, -1.308], [0.0, 4.002, -1.308], [-6.003, 12.006, -0.0], [-10.005, 12.006, -0.0], [-2.001, 8.004, -0.0], [-6.003, 8.004, -0.0], [2.001, 4.002, -0.0], [-2.001, 4.002, -0.0], [-6.003, 10.005, 1.549], [-10.005, 10.005, 1.549], [-2.001, 6.003, 1.549], [-6.003, 6.003, 1.549], [-10.005, 14.007, 1.549], [-2.001, 2.001, 1.549], [-4.002, 10.005, 3.098], [-8.004, 10.005, 3.098], [0.0, 6.003, 3.098], [-4.002, 6.003, 3.098], [-8.004, 14.007, 3.098], [0.0, 2.001, 3.098], [-8.004, 8.004, 4.406], [-8.004, 12.006, 4.406], [-4.002, 4.002, 4.406], [-4.002, 8.004, 4.406], [0.0, 0.0, 4.406], [0.0, 4.002, 4.406], [-6.004, 11.998, 5.725], [-9.997, 11.98, 5.714], [-2.004, 8.009, 5.712], [-6.009, 8.013, 5.711], [2.006, 3.975, 5.702], [-2.001, 4.014, 5.69], [-2.007, 2.002, 7.206], [-1.984, 6.004, 7.258], [-2.055, 10.02, 7.262], [-9.946, 13.978, 7.271], [-6.028, 10.0, 7.295], [-6.01, 13.995, 7.3], [-0.003, 1.987, 8.723], [-4.022, 6.017, 8.755], [0.033, 5.985, 8.794], [-4.034, 10.028, 8.86], [-8.017, 9.981, 8.872], [-7.985, 13.978, 8.883], [-3.984, 4.032, 10.045], [0.072, 3.93, 10.06], [-4.014, 7.982, 10.098], [-0.026, 0.064, 10.1], [-8.025, 11.944, 10.229], [-4.071, 12.017, 10.236], [-1.95, 4.032, 11.292], [-1.984, 7.933, 11.361], [-10.062, 12.166, 11.432], [-5.995, 7.893, 11.428], [2.02, 3.81, 11.474], [-6.035, 11.922, 11.641], [1.597, 5.994, 12.677], [-6.751, 14.205, 12.854], [-9.586, 13.958, 12.885], [-1.662, 5.96, 12.938], [-2.112, 9.858, 12.973], [-5.854, 9.656, 13.203], [-5.636, 12.15, 14.103], [-9.212, 12.361, 14.576], [-3.86, 5.528, 14.676], [3.095, 3.637, 14.813], [0.113, 7.066, 14.729], [-7.859, 10.385, 14.899], [-3.808, 9.806, 14.98], [-1.501, 2.423, 15.161], [0.79, 1.71, 15.362], [-1.672, 4.757, 15.401], [-5.447, 7.233, 15.401], [-7.743, 8.127, 15.425], [-10.477, 10.76, 15.709], [-2.749, 7.274, 16.028], [1.046, 4.878, 16.371], [-8.778, 13.443, 16.572], [-5.492, 11.084, 16.712], [-4.373, 4.792, 16.888], [-4.553, 8.767, 16.945], [-0.68, 6.539, 16.907], [-6.632, 13.013, 17.333], [1.416, 2.791, 17.396], [-0.856, 2.646, 17.426], [-6.807, 8.58, 17.496], [3.341, 3.895, 17.995], [-2.733, 9.828, 17.857], [-8.21, 11.048, 17.808], [-1.959, 5.137, 18.16], [-4.25, 7.167, 18.574], [-10.292, 13.116, 18.913], [0.684, 6.487, 18.801], [-5.155, 12.559, 19.072], [-1.737, 7.57, 19.489], [-7.721, 13.421, 19.463], [0.725, 3.773, 19.487], [-5.121, 9.822, 19.429], [-1.58, 3.588, 19.844], [-7.387, 9.865, 19.577], [-5.546, 5.814, 19.877], [-11.522, 11.607, 20.045], [-3.471, 5.028, 20.468], [-9.382, 10.943, 20.562], [-0.88, 1.458, 20.443], [-6.839, 7.678, 20.423], [-3.198, 9.013, 21.296], [2.737, 2.86, 21.353], [-0.792, 5.372, 21.144], [-6.738, 11.385, 21.223], [-2.606, 6.818, 21.658], [-8.634, 12.718, 21.825], [1.318, 4.711, 21.771], [-4.572, 10.822, 21.748], [-2.514, 2.936, 22.118], [-8.469, 8.968, 22.382], [-4.812, 6.69, 22.276], [-10.849, 12.607, 22.402], [0.101, 3.185, 22.975], [-5.796, 9.222, 22.852], [-1.021, 8.012, 22.852], [-7.034, 13.948, 22.925]]}, "structure_relaxed_in_r2scan": {"lattice_angstrom": [[4.002, 4.002, 0.0], [-12.006, 12.006, 0.0], [-1.387, 3.162, 38.827]], "species": ["Pd", "Pd", "Pd", "Pd", "Pd", "Pd", "Pd", "Pd", "P", "P", "P", "P", "Pd", "Pd", "Pd", "Pd", "Pd", "Pd", "Pd", "P", "P", "Pd", "P", "Pd", "P", "Pd", "Pd", "Pd", "In", "In", "Pd", "In", "In", "In", "In", "P", "P", "P", "P", "P", "P", "Ga", "Ga", "Ga", "Ga", "Ga", "Ga", "P", "P", "P", "P", "P", "P", "In", "In", "In", "In", "In", "In", "P", "P", "P", "P", "P", "P", "Ga", "Ga", "Ga", "Ga", "Ga", "Ga", "P", "P", "P", "P", "P", "P", "In", "In", "In", "In", "In", "In", "P", "P", "P", "P", "P", "P", "Ga", "Ga", "Ga", "Ga", "Ga", "Ga", "P", "P", "P", "P", "P", "P", "In", "In", "In", "In", "In", "In", "P", "P", "P", "P", "P", "P", "Ga", "Ga", "Ga", "Ga", "Ga", "Ga", "P", "P", "P", "P", "P", "P", "In", "In", "Pd", "In", "In", "In", "Pd", "P", "P", "In", "Pd", "Pd", "Pd", "P", "Pd", "Pd", "Pd", "P", "Pd", "Pd", "Pd", "Pd", "Pd", "Pd", "P", "P", "P", "P", "Pd", "Pd", "Pd", "Pd", "Pd", "Pd", "Pd", "Pd", "Pd", "Pd", "Pd", "Pd", "Pd", "Pd", "P", "P", "P", "P", "Pd", "Pd", "Pd", "Pd", "Pd", "Pd", "Pd", "Pd", "P", "P", "P", "P", "Pd", "Pd", "Pd", "Pd", "Pd", "Pd", "Pd", "Pd"], "cartesian_positions_angstrom": [[-0.957, 2.233, -15.248], [-6.844, 8.354, -15.036], [-7.94, 13.352, -15.02], [-1.849, 7.199, -15.05], [-4.229, 8.367, -14.253], [1.617, 2.534, -14.37], [-2.095, 4.57, -14.228], [-7.97, 10.743, -14.158], [-4.004, 10.622, -14.223], [-4.35, 4.48, -14.022], [-10.238, 10.45, -14.003], [1.758, 4.824, -14.021], [3.916, 4.035, -13.489], [-5.852, 6.201, -13.382], [-5.375, 12.261, -13.33], [0.135, 6.332, -13.14], [-1.162, 2.419, -12.355], [-7.465, 13.57, -12.189], [-9.606, 11.788, -12.128], [1.078, 1.658, -12.317], [-4.55, 7.68, -12.043], [-6.668, 8.72, -12.131], [-7.108, 11.189, -12.01], [-2.167, 7.751, -12.049], [-1.262, 4.734, -11.996], [-3.606, 5.344, -11.965], [-4.239, 10.066, -11.916], [1.156, 3.98, -11.862], [-1.908, 9.562, -10.104], [-10.033, 10.24, -9.961], [-7.902, 12.162, -9.894], [2.078, 5.549, -9.894], [-1.936, 6.267, -9.835], [2.098, 2.355, -9.852], [-6.016, 9.787, -9.779], [-3.898, 9.99, -8.416], [-4.023, 6.005, -8.372], [-8.058, 9.951, -8.325], [-7.947, 14.069, -8.237], [0.078, 6.035, -8.345], [0.048, 1.986, -8.339], [-7.988, 7.928, -7.019], [-7.984, 11.993, -7.01], [-3.979, 4.023, -7.031], [-4.001, 7.993, -7.051], [0.003, 0.092, -6.94], [-0.026, 4.014, -7.055], [-5.985, 11.992, -5.723], [-9.983, 12.004, -5.703], [-1.998, 8.004, -5.731], [-5.992, 8.009, -5.725], [1.975, 4.004, -5.71], [-1.995, 4.009, -5.714], [-6.003, 10.005, -4.164], [-10.005, 10.005, -4.164], [-2.001, 6.003, -4.164], [-6.003, 6.003, -4.164], [-10.005, 14.007, -4.164], [-2.001, 2.001, -4.164], [-4.002, 10.005, -2.616], [-8.004, 10.005, -2.616], [0.0, 6.003, -2.616], [-4.002, 6.003, -2.616], [-8.004, 14.007, -2.616], [0.0, 2.001, -2.616], [-8.004, 8.004, -1.308], [-8.004, 12.006, -1.308], [-4.002, 4.002, -1.308], [-4.002, 8.004, -1.308], [0.0, 0.0, -1.308], [0.0, 4.002, -1.308], [-6.003, 12.006, 0.0], [-10.005, 12.006, 0.0], [-2.001, 8.004, 0.0], [-6.003, 8.004, 0.0], [2.001, 4.002, 0.0], [-2.001, 4.002, 0.0], [-6.003, 10.005, 1.549], [-10.005, 10.005, 1.549], [-2.001, 6.003, 1.549], [-6.003, 6.003, 1.549], [-10.005, 14.007, 1.549], [-2.001, 2.001, 1.549], [-4.002, 10.005, 3.098], [-8.004, 10.005, 3.098], [0.0, 6.003, 3.098], [-4.002, 6.003, 3.098], [-8.004, 14.007, 3.098], [0.0, 2.001, 3.098], [-8.004, 8.004, 4.406], [-8.004, 12.006, 4.406], [-4.002, 4.002, 4.406], [-4.002, 8.004, 4.406], [0.0, 0.0, 4.406], [0.0, 4.002, 4.406], [-6.008, 12.003, 5.716], [-10.004, 11.986, 5.708], [-2.003, 8.01, 5.713], [-6.009, 8.02, 5.705], [1.999, 3.984, 5.7], [-2.006, 4.019, 5.692], [-2.03, 2.008, 7.207], [-1.992, 6.003, 7.265], [-2.045, 10.025, 7.249], [-9.973, 13.985, 7.256], [-6.031, 10.006, 7.279], [-6.024, 13.998, 7.285], [-0.024, 1.991, 8.713], [-4.028, 6.035, 8.762], [0.018, 5.99, 8.804], [-4.031, 10.034, 8.825], [-8.026, 9.995, 8.838], [-8.01, 13.985, 8.849], [-4.005, 4.044, 10.048], [0.05, 3.926, 10.062], [-4.016, 8.017, 10.09], [-0.047, 0.055, 10.074], [-8.062, 11.966, 10.184], [-4.08, 12.024, 10.178], [-1.975, 4.036, 11.293], [-2.007, 7.966, 11.379], [-10.09, 12.158, 11.388], [-6.013, 7.933, 11.398], [2.011, 3.818, 11.457], [-6.065, 11.945, 11.54], [1.524, 5.99, 12.664], [-6.74, 14.2, 12.858], [-9.585, 13.949, 12.867], [-1.58, 5.97, 12.904], [-2.06, 9.925, 12.966], [-5.993, 9.721, 13.154], [-5.369, 12.187, 13.894], [-9.221, 12.355, 14.564], [-3.847, 5.532, 14.725], [3.083, 3.63, 14.811], [0.126, 7.079, 14.77], [-7.81, 10.445, 15.031], [-3.839, 9.8, 14.929], [-1.471, 2.341, 15.14], [0.827, 1.699, 15.375], [-1.671, 4.735, 15.352], [-5.462, 7.192, 15.41], [-7.697, 8.138, 15.418], [-10.464, 10.739, 15.668], [-2.765, 7.25, 16.077], [1.03, 4.88, 16.434], [-8.746, 13.408, 16.568], [-5.415, 11.112, 16.7], [-4.418, 4.796, 16.956], [-4.532, 8.742, 16.91], [-0.668, 6.542, 16.922], [-6.621, 13.005, 17.348], [1.457, 2.776, 17.41], [-0.81, 2.656, 17.405], [-6.77, 8.652, 17.494], [3.357, 3.879, 18.008], [-2.832, 9.893, 17.908], [-8.096, 11.088, 17.913], [-1.938, 5.119, 18.117], [-4.267, 7.214, 18.61], [-10.287, 13.122, 18.927], [0.725, 6.479, 18.794], [-5.161, 12.519, 19.048], [-1.699, 7.524, 19.567], [-7.686, 13.445, 19.549], [0.74, 3.739, 19.559], [-5.156, 9.754, 19.606], [-1.563, 3.646, 19.875], [-7.423, 9.825, 19.713], [-5.566, 5.783, 19.856], [-11.534, 11.645, 20.097], [-3.438, 5.069, 20.403], [-9.366, 10.954, 20.556], [-0.952, 1.462, 20.382], [-6.909, 7.627, 20.423], [-3.152, 8.98, 21.368], [2.773, 2.888, 21.461], [-0.753, 5.338, 21.288], [-6.735, 11.327, 21.371], [-2.574, 6.778, 21.743], [-8.599, 12.708, 21.869], [1.384, 4.733, 21.89], [-4.552, 10.781, 21.88], [-2.493, 2.987, 22.107], [-8.465, 8.984, 22.406], [-4.811, 6.678, 22.178], [-10.844, 12.633, 22.335], [0.178, 3.141, 23.052], [-5.758, 9.118, 23.0], [-1.025, 8.004, 22.979], [-7.035, 13.983, 22.999]]}}], "notes_on_the_results": {"notes": ["in 1 of its 2 cells the two crystals have mixed, so the interface isn't abrupt: the barrier there is that of the mixed layer found, and not of the contact's own crystal and face, and the interface energy includes the heat of that reaction, as far as this thin cell and short search let it go", "the search could add or remove atoms at the chemical potentials given, as if from a reservoir, and the interface energy includes what that gained; had the two crystals been their only source, with pure elements left over or the alloy's proportions shifted, the same cells would give 0.69 J/m², or less if those elements reacted in turn", "along (001) this ordered alloy is a stack of pure planes, and the search tried only three of each face's four endings, so which parent compound's layer meets the contact, and a surplus of up to a plane, may come from that limit or from only a slight preference"]}, "run_times": ["structure search with the learned potential PET-MAD, 2 runs (130 to 191 atoms): 901 to 1,196 s each on 16 vCPUs (AMD EPYC).", "r²SCAN relaxation of a contact's cell in our DFT code (130 atoms): 83 s on 16 vCPUs (AMD EPYC).", "r²SCAN single point of a contact's cell in our DFT code (130 atoms): 213 s on 16 vCPUs (Intel Xeon).", "r²SCAN single point of the bulk semiconductor in our DFT code (4 atoms): 4 s on 16 vCPUs (AMD EPYC).", "r²SCAN single points of the bulk references in our DFT code, 6 runs (1 to 16 atoms): 3 to 29 s each on 8 vCPUs (AMD EPYC, Intel Xeon).", "r²SCAN relaxation of a contact's cell in our DFT code (191 atoms): 180 s on 32 vCPUs (Intel Xeon).", "r²SCAN single point of a contact's cell in our DFT code (191 atoms): 144 s on 32 vCPUs (Intel Xeon)."]}